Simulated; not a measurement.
{"formula": "CsVP2S7", "space_group": "C2", "property": "relaxed structure and formation energy", "method": {"name": "r²SCAN", "program": "dft", "known_error": "On compounds other than oxides and halides in our tests, it missed measured formation enthalpies by 0.06 eV per atom and volumes by 1.6% on average. Its competing phases and elements may have used any of our builds. Put on one zero, their energies agreed within 0.13 meV per atom in nine of ten, but about one magnetic run in fifty ended in another state."}, "notes": ["A learned potential took the relaxation's first steps, and DFT finished it. No distortion of lower symmetry was looked for, except any that an order of spins or orbitals brings, so the crystal may be unstable against one.", "The hull is built from a list of measured and predicted phases of these elements, in the same method. Most of those were relaxed by a learned potential and then loosely by DFT, which in a few left the potential's cell as it was.", "In our tests the cohesive energies of 22 transition metals missed by 0.4 eV per atom on average, and a compound carries its elements' errors in proportion.", "A label such as S1 counts that element's sites, in the structure's order.", "The formation energy is relative to bcc Cs, bcc V, black P (measured enthalpies usually start from red P or else from white P, which lies higher) and orthorhombic S₈.", "Our list of phases has no other structure of this formula, so none was compared.", "Its gap is called direct or indirect in the zone of the magnetic cell, which is twice as large as the crystal's primitive cell and folds its bands.", "r²SCAN can choose the wrong magnetic order, or give one to a crystal that really has none."], "caution": "Some of these results are doubtful; see the notes after them.", "structure": {"cell": {"a": 8.649, "b": 9.667, "c": 6.937, "beta": 97.58}, "sites": [["Cs", "2a", 0, 0, 0], ["V", "2b", 0, 0.6051, 0.5], ["P", "4c", 0.1977, 0.2492, 0.5785], ["S", "2b", 0, 0.1166, 0.5], ["S", "4c", 0.132, 0.4215, 0.7095], ["S", "4c", 0.1614, 0.6317, 0.2326], ["S", "4c", 0.1895, 0.7666, 0.6596]], "relaxed_in": "r²SCAN", "before_relaxation": {"source": "a measured one from the Crystallography Open Database", "space_group": "C2", "cell": {"a": 8.601, "b": 9.518, "c": 6.729, "beta": 98.17}, "sites": [["Cs", "2a", 0, 0, 0], ["V", "2b", 0, 0.6022, 0.5], ["P", "4c", 0.197, 0.2472, 0.5806], ["S", "2b", 0, 0.1115, 0.5], ["S", "4c", 0.1297, 0.4186, 0.7199], ["S", "4c", 0.1582, 0.6291, 0.2257], ["S", "4c", 0.1928, 0.768, 0.6648]]}}, "values": {"formation_energy_eV_per_atom": -0.785, "energy_above_hull_meV_per_atom": 0, "cohesive_energy_eV_per_atom": 3.77, "band_gap_eV": 0.87, "gap_is_direct": false, "least_direct_gap_eV": 0.89, "density_g_per_cm3": 2.72, "volume_Å3_per_atom": 26.13, "magnetic_order": "antiferromagnetic", "kind_of_order_is_decided_in_this_method": true, "net_moment_μB_per_formula_unit": 0.0, "dimensions_of_bonding": 3, "is_polar": true, "nearest_neighbours_Å": {"P–S": 2.01, "V–S": 2.42, "Cs–S": 3.62}, "neighbours": {"Cs": "12 S at 3.62 to 4.21 Å [2 more S at 4.75 Å]", "V": "6 S (2 at 2.42 and 4 at 2.48 Å) [VS₆ octahedron, angles 82 to 105°]", "P": "4 S at 2.01 to 2.15 Å", "S1": "2 P at 2.15 Å (107° apart) and 2 Cs at 3.65 Å", "S2": "1 P at 2.01 Å, 1 V at 2.48 Å (P–S–V 118°) and 1 Cs at 3.62 Å", "S3 and S4": "1 P at 2.02 to 2.03 Å, 1 V at 2.42 to 2.48 Å (P–S–V 86 to 87°) and 2 Cs at 3.75 to 4.21 Å"}, "shortest_distances_of_other_pairs_Å": {"Cs–P": 4.31}, "lowest_mixture_of_other_formulas": [{"formula": "CsVP2S8", "space_group": "Cc", "share_of_atoms": 0.545, "formation_energy_eV_per_atom": -0.71, "structure_is_by_analogy": true}, {"formula": "Cs2P2S6", "space_group": "Immm", "share_of_atoms": 0.227, "formation_energy_eV_per_atom": -0.846, "structure_is_from": "the Materials Project"}, {"formula": "VPS3", "space_group": "C2/m", "share_of_atoms": 0.227, "formation_energy_eV_per_atom": -0.786, "structure_is_from": "the Materials Project"}], "energy_above_that_mixture_meV_per_atom": -27}, "measured": ["Measured at an unlisted temperature: a = 8.601 Å, b = 9.518 Å, c = 6.729 Å and β = 98.17° (Gutzmann et al., Acta Crystallographica E, 2004; COD 2204978). The relaxed volume is 5.4% larger. In the measured cell, the relaxed fractional coordinates put every atom within 0.08 Å of its measured place.", "Measured: volume 24.78 Å³/atom (293 K, diffraction)."], "notes_on_the_results": {"notes": ["Its volume ends 5% larger than in the measured structure from which it began, which is beyond the usual error.", "Through its 6 S, V shares edges with 2 P, and corners with 2 P. Through its 4 S, P shares an edge with 1 V, and corners with 1 V and 1 P (P–S–P 107°). That count leaves out Cs.", "Without a U, the gap in r²SCAN of a compound with moments on an open d shell can be several times too narrow."]}, "run_times": {"relaxation_and_ground_state": ["r²SCAN single point, 7 runs (11 atoms): from 5 s (45 k-points, light settings) to 20 s (48 k-points, spin-polarised, light settings) on 4 vCPUs (AMD EPYC), summing to 1.8 min.", "r²SCAN single point, 9 runs (spin-polarised): from 6 s (22 atoms, 24 k-points, light settings) to 22 s (22 atoms, 72 k-points) on 16 vCPUs (AMD EPYC), summing to 1.9 min.", "r²SCAN relaxation (11 atoms, 60 k-points, spin-polarised, 7 steps): 16 s on 16 vCPUs (AMD EPYC).", "r²SCAN single point with band energies, 2 runs (22 atoms, 72 k-points, spin-polarised): 25 s (bands at 10 k-points) and 72 s (bands at 103 k-points) on 16 vCPUs (AMD EPYC).", "Together these used 67 vCPU-minutes."]}}